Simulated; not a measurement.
{"formula": "Cs2RbPa2O7", "space_group": "I4/mmm", "property": "relaxed structure and formation energy", "method": {"name": "r²SCAN", "program": "dft", "known_error": "On compounds of Pa to Cm in our tests, with or without rVV10, it missed over 50 measured formation enthalpies by 0.07 to 0.08 eV per atom and 147 volumes by 2.2% on average. Its competing phases and elements may have used any of our builds. Put on one zero, their energies agreed within 0.13 meV per atom in nine of ten, but about one magnetic run in fifty ended in another state."}, "notes": ["A learned potential took the relaxation's first steps, and DFT finished it. No distortion of lower symmetry was looked for, except any that an order of spins or orbitals brings, so the crystal may be unstable against one.", "The values with spin–orbit coupling rest on a further run, with no atom moved. All the others leave it out. With Pa to Cm we haven't tested the coupling's effect on the formation energy against measurement, and it can differ much between functionals and between programs.", "The hull is built from a list of measured and predicted phases of these elements, in the same method. Most of those were relaxed by a learned potential and then loosely by DFT, which in a few left the potential's cell as it was.", "In our tests the cohesive energies of Th to Cm missed by up to 1 eV per atom.", "The states at the Fermi level are averaged over about 0.1 eV.", "A label such as O1 counts that element's sites, in the structure's order.", "The formation energy is relative to bcc Cs, bcc Rb, tetragonal Pa and O₂ molecules.", "Our list of phases has no other structure of this formula, so none was compared.", "Few compounds of Pa have been made, so a missing competing phase is likelier than usual.", "Protactinium has no stable isotope, so this crystal is radioactive."], "caution": "Some of these results are doubtful; see the notes after them.", "structure": {"cell": {"a": 4.421, "c": 23.804}, "sites": [["Cs", "4e", 0, 0, 0.1919], ["Rb", "2a", 0, 0, 0], ["Pa", "4e", 0, 0, 0.4083], ["O", "2b", 0, 0, 0.5], ["O", "4e", 0, 0, 0.3239], ["O", "8g", 0, 0.5, 0.0906]], "relaxed_in": "r²SCAN", "before_relaxation": {"source": "a calculated one from the Alexandria database", "space_group": "I4/mmm", "cell": {"a": 4.447, "c": 24.103}, "sites": [["Cs", "4e", 0, 0, 0.191], ["Rb", "2a", 0, 0, 0], ["Pa", "4e", 0, 0, 0.4089], ["O", "2b", 0, 0, 0.5], ["O", "4e", 0, 0, 0.325], ["O", "8g", 0, 0.5, 0.09]]}}, "values": {"formation_energy_eV_per_atom": -2.935, "energy_above_hull_meV_per_atom": 31, "cohesive_energy_eV_per_atom": 5.83, "band_gap_eV": 0.0, "states_at_fermi_level_per_eV_per_atom": 0.47, "unenhanced_sommerfeld_coefficient_mJ_per_K2_per_mol_of_atoms": 1.11, "density_g_per_cm3": 6.61, "volume_Å3_per_atom": 19.38, "magnetic_order": "none", "formation_energy_with_spin_orbit_eV_per_atom": -2.978, "band_gap_with_spin_orbit_eV": 0.0, "states_at_fermi_level_with_spin_orbit_per_eV_per_atom": 0.31, "dimensions_of_bonding": 3, "is_polar": false, "nearest_neighbours_Å": {"Pa–O": 2.01, "Rb–O": 3.09, "Cs–O": 3.14}, "neighbours": {"Cs": "9 O (1 at 3.14, 4 at 3.15 and 4 at 3.27 Å)", "Rb": "12 O (8 at 3.09 and 4 at 3.13 Å) [RbO₁₂ cuboctahedron]", "Pa": "6 O (1 at 2.01, 1 at 2.18 and 4 at 2.21 Å) [PaO₆ octahedron, uneven bonds]", "O1": "2 Pa at 2.18 Å (180° apart) and 4 Rb at 3.13 Å", "O2": "1 Pa at 2.01 Å and 5 Cs (1 at 3.14 and 4 at 3.15 Å)", "O3": "2 Pa at 2.21 Å (179° apart), 2 Rb at 3.09 Å and 2 Cs at 3.27 Å"}, "shortest_distances_of_other_pairs_Å": {"Rb–Pa": 3.81, "Cs–Pa": 3.93}, "lowest_mixture_of_other_formulas": [{"formula": "CsPaO3", "space_group": "Fd-3m", "share_of_atoms": 0.417, "formation_energy_eV_per_atom": -3.303, "structure_is_from": "our own calculations"}, {"formula": "RbPaO3", "space_group": "Pm-3m", "share_of_atoms": 0.417, "formation_energy_eV_per_atom": -3.357, "structure_is_from": "the Materials Project"}, {"formula": "Cs2O2", "space_group": "Immm", "share_of_atoms": 0.167, "formation_energy_eV_per_atom": -1.144, "structure_is_from": "the Materials Project"}], "energy_above_that_mixture_meV_per_atom": 31}, "notes_on_the_results": {"notes": ["Through its 6 O, Pa shares corners with 5 Pa (Pa–O–Pa 179 to 180°). That count leaves out Cs and Rb.", "Weak moments appear on a coarse mesh of k-points, but the finest leaves only a net 0.21 μB in its cell of 12 atoms, which counts as a trace.", "Its Fermi level lies about 0.4 eV below a gap of about 3.4 eV, with 1 hole between them for every 12 atoms.", "By the formula's charges, its anions' p bands have holes, which r²SCAN tends to spread too far. A real crystal would probably trap those, on single anions or between two, and so have a gap."]}, "run_times": {"relaxation_and_ground_state": ["The learned potential PET-MAD, first guess at the structure, which DFT may not use (12 atoms): 12 s on 4 vCPUs (AMD EPYC).", "r²SCAN single point, 5 runs (12 atoms): from 8 s (100 k-points, light settings) to 35 s (512 k-points) on 4 vCPUs, summing to 81 s.", "r²SCAN single point, 2 runs (12 atoms, 512 k-points, spin-polarised): 18 to 19 s each on 16 vCPUs (AMD EPYC).", "r²SCAN relaxation, 2 runs (12 atoms, 243 k-points): 12 s (5 steps) and 25 s (spin-polarised, 7 steps) on 16 vCPUs (Intel Xeon).", "r²SCAN single point with band energies (12 atoms, 243 k-points, bands at 127 k-points): 12 s on 16 vCPUs (Intel Xeon).", "r²SCAN single point with density of states (12 atoms, 147 k-points, 1,176-point k-mesh for the density of states): 13 s on 16 vCPUs (Intel Xeon).", "r²SCAN+SOC single point with density of states (12 atoms, 147 k-points, 1,176-point k-mesh for the density of states): 35 s on 16 vCPUs (Intel Xeon).", "Together these used 42 vCPU-minutes."]}}